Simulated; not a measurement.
{"formula": "Li5ReO6", "space_group": "C2/m", "property": "a calculation that gave no result", "of": {"calculation": "the study of a defect in DD-RSH-CAM", "settings": {"put": "Tb", "on": "Li"}}, "method": {"name": "the study of a defect in DD-RSH-CAM, for the crystal as relaxed in r²SCAN", "program": "VASP 6.6.1"}, "notes": ["The remaining notes are on the crystal's structure and ground state.", "The gap in r²SCAN is typically 20 to 30% too narrow, by our tests."], "structure": {"cell": {"a": 5.029, "b": 8.676, "c": 4.997, "beta": 110.03}, "sites": [["Li", "2a", 0, 0, 0], ["Li", "4g", 0, 0.3233, 0], ["Li", "4h", 0, 0.1663, 0.5], ["Re", "2d", 0, 0.5, 0.5], ["O", "4i", 0.2717, 0, 0.7266], ["O", "8j", 0.2304, 0.3468, 0.734]], "relaxed_in": "r²SCAN", "starting_structure": "a measured one from the Crystallography Open Database"}, "ground_state": {"method": "r²SCAN", "program": "our DFT code", "energy_above_hull_meV_per_atom": 0, "magnetic_order": "none"}, "notes_on_the_results": {"notes": ["Not enough of the hybrid's runs finished soundly to give an energy."]}, "run_times": {"this_calculation": ["Our DFT code, r²SCAN DFPT permittivity and Born charges with their ground state (12 atoms, 135 k-points, further k-points of its own for the field's response): 10 s on 16 vCPUs (AMD EPYC).", "Our DFT code, RPA@r²SCAN dielectric matrix at one q-point with its ground state (12 atoms, 5 k-points, 919 empty bands, 150 eV screening cutoff): 9 s on 16 vCPUs (Intel Xeon).", "Our DFT code, DD-RSH-CAM single point (12 atoms, 100 k-points): 45 s on 16 vCPUs (Intel Xeon).", "Our DFT code, DD-RSH-CAM's screened stand-in single point with band energies (12 atoms, 100 k-points, bands at 6 k-points): 88 s on 16 vCPUs (Intel Xeon).", "Our DFT code, r²SCAN single point (12 atoms, 100 k-points): 5 s on 4 vCPUs (AMD EPYC).", "Our DFT code, HSE06 single point with band energies (12 atoms, 100 k-points, bands at 6 k-points): 57 s on 16 vCPUs (Intel Xeon).", "Our DFT code, r²SCAN single point with band energies (12 atoms, 6×6×6 k-mesh, bands at 4 k-points): 5 s on 4 vCPUs (AMD EPYC).", "Our DFT code, r²SCAN DFPT Γ-point phonons, permittivity and Born charges with their ground state (12 atoms, 135 k-points, further k-points of its own for the field's response): 17 s on 16 vCPUs (AMD EPYC).", "pydefect, finite-size charge corrections, 13 runs: 2 to 4 s each on 4 vCPUs, summing to 37 s."]}}